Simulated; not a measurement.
{"formula": "Pd6Cu2Ga", "space_group": "Fmmm", "property": "orbital make-up of the electronic states", "method": {"name": "r²SCAN, with Löwdin's projections of the states", "program": "our DFT code", "known_error": "In our tests on 61 crystals, our DFT code and VASP agreed within 0.05 eV on a centre and 1 point on a share nine times in ten, but another choice of orbitals often changes a share by 10 to 60% of itself, and typically moves a centre by 0.1 eV, or by 0.3 for an early metal's d and 0.7 for a metal's p."}, "notes": ["Our DFT code projects the states on free atoms' orbitals, made orthogonal by Löwdin's method, and our own script averages over energy, so counts and shares are approximate.", "A shell's centre is the mean energy of the middle 80% of its filled states, over all its element's atoms, and its marks are the means around their 10% and 90% points. Its count includes its share of the bonds, so a formally empty shell has one too.", "Energies are from the Fermi level, and states are counted down to −12 eV, or −17 for Ga 4s and Ga 4p. A shell may have gaps between its marks, so its centre is a mean and needn't be a level. Weight in a distant band can pull a mark far out, and the centre too.", "Densities of states are of both spins, and are converged to about 5%, except beside narrow peaks and in dips. Those at the Fermi level are averaged over about 0.1 eV, so beside a steep edge they take in its tail.", "The rest of the states lies in shells that aren't named, such as most elements' outer s, or in no orbital, as between the atoms. Most metals' empty p shells aren't projected on, so their neighbours' counts and shares take in part of that weight."], "structure": {"cell": {"a": 4.053, "b": 10.286, "c": 12.094}, "sites": [["Pd", "8h", 0, 0.3478, 0], ["Pd", "16m", 0, 0.1574, 0.1648], ["Cu", "8i", 0, 0, 0.3275], ["Ga", "4a", 0, 0, 0]], "relaxed_in": "r²SCAN", "starting_structure": "a calculated one from the Alexandria database"}, "values": {"filled_shells": {"Pd 4d": {"electrons_per_atom": 9.4, "centre_eV": -2.55, "lower_mark_eV": -4.5, "upper_mark_eV": -0.6}, "Cu 3d": {"electrons_per_atom": 9.7, "centre_eV": -2.14, "lower_mark_eV": -3.8, "upper_mark_eV": -0.8}, "Ga 4s": {"electrons_per_atom": 1.1, "centre_eV": -7.26, "lower_mark_eV": -8.6, "upper_mark_eV": -2.0}, "Ga 4p": {"electrons_per_atom": 2.1, "centre_eV": -4.04, "lower_mark_eV": -5.8, "upper_mark_eV": -1.3}}, "states_at_the_fermi_level_per_eV_per_atom": 0.43, "mean_states_per_eV_per_atom_in_ranges_from_the_fermi_level": {"−1.5 to 0 eV": 1.77, "−0.3 to 0 eV": 0.91, "0 to 0.3 eV": 0.32, "0 to 1.5 eV": 0.28}, "shares_at_the_fermi_level_percent": {"Pd 4d": 63, "Cu 3d": 12, "Ga 4p": 5, "Ga 4s": 3, "the rest": 18}, "states_at_the_fermi_level_per_eV_per_atom_of_its_element": {"Pd 4d": 0.4, "Cu 3d": 0.22, "Ga 4s": 0.12, "Ga 4p": 0.19}}, "ground_state": {"method": "r²SCAN", "program": "our DFT code", "energy_above_hull_meV_per_atom": 0, "magnetic_order": "none"}, "notes_on_the_results": {"notes": ["Within 1.5 eV of the Fermi level the density of states, per eV and atom and averaged over about 0.1 eV, is highest (2.49) at −1.15 eV. Within 1.5 eV of the Fermi level it is lowest (0.26) at +0.90 eV."]}, "run_times": {"this_property": ["Our DFT code, r²SCAN single point with density of states (9 atoms, 10×10×10 k-mesh, 18×18×18 k-mesh for the density of states): 58 s on 16 vCPUs (AMD EPYC)."]}}